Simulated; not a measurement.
{"formula": "GaSbO3", "space_group": "Pcca", "property": "spin–orbit splittings at the band edges", "method": {"name": "r²SCAN with spin–orbit coupling", "program": "dft", "known_error": "In our tests on 11 semiconductors with no atom heavier than tellurium, r²SCAN's split-off energies were typically 5% under the measured ones (in Carrier and Wei, arXiv:cond-mat/0403409), while its gaps are usually too narrow, and its spin splittings have had only one test against measurement (Sakano et al., arXiv:1205.3005)."}, "notes": ["The bands, and so the gap, were made self-consistent with spin–orbit coupling, with no atom moved.", "The crystal has an inversion, which with time reversal keeps every level twofold, so no band's spins are split.", "Coordinates of k are in the reciprocal axes of the conventional cell.", "The remaining notes are on the crystal's structure and ground state.", "The gap in r²SCAN is typically 20 to 30% too narrow, by our tests."], "values": {"r²SCAN_gap_without_the_coupling_eV": 1.99, "r²SCAN_gap_with_the_coupling_eV": 1.98, "valence_top_at": "zone-boundary point k = (0, 0.5, 0)", "conduction_bottom_at": "zone-boundary point k = (0, 0.5, 0)", "valence_spin_splitting_meV": 0, "valence_spin_splitting_coefficient_α_eV_Å": 0, "conduction_spin_splitting_meV": 0, "conduction_spin_splitting_coefficient_α_eV_Å": 0}, "structure": {"cell": {"a": 5.338, "b": 5.042, "c": 9.947}, "sites": [["Ga", "4d", 0.25, 0, 0.142], ["Sb", "4e", 0.25, 0.5, 0.3973], ["O", "4c", 0, 0.1274, 0.25], ["O", "8f", 0.0929, 0.2726, 0.5441]], "relaxed_in": "r²SCAN", "starting_structure": "a guess, made by putting other elements into another crystal's structure, and relaxing or resizing it with learned potentials"}, "ground_state": {"method": "r²SCAN", "program": "dft", "energy_above_hull_meV_per_atom": 66, "magnetic_order": "none"}, "notes_on_the_results": {"notes": ["Without the coupling, neither edge is a threefold level that lies clear of the other bands, so no split-off energy is given."]}, "run_times": {"this_property": ["r²SCAN+SOC single point with band energies (20 atoms, 36 k-points, with a search for the band edges over many further k-points): 12 s on 16 vCPUs (AMD EPYC)."]}}